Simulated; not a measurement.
{"formula": "Cd4MnSe5", "space_group": "I-4", "property": "band gap", "method": {"name": "HSE06, without phonons or spin–orbit coupling", "program": "dft", "known_error": "In our tests on eight chalcogenides of divalent manganese, HSE06 missed the measured gap by 0.3 eV on average, and was about 1 eV too narrow in the one oxide."}, "notes": ["Whether the gap is direct is judged in the zone of the magnetic cell, which is twice as large as the crystal's primitive cell and folds its bands.", "The remaining notes are on the crystal's structure and ground state.", "r²SCAN+rVV10 can choose the wrong magnetic order, or give one to a crystal that really has none."], "values": {"band_gap_eV": 1.82, "gap_type": "direct", "least_direct_gap_eV": 1.82}, "structure": {"cell": {"a": 9.559, "c": 6.05}, "sites": [["Cd", "8g", 0.1006, 0.2977, 0.5007], ["Mn", "2a", 0, 0, 0], ["Se", "2c", 0, 0.5, 0.25], ["Se", "8g", 0.0961, 0.8062, 0.7599]], "relaxed_in": "r²SCAN+rVV10", "starting_structure": "a calculated one, made by putting other elements into a structure from the Materials Project or the Crystallography Open Database and relaxing it with the learned potential PET-OMat"}, "ground_state": {"method": "r²SCAN+rVV10", "program": "dft", "energy_above_hull_meV_per_atom": 9, "band_gap_eV": 1.22, "magnetic_order": "antiferromagnetic"}, "run_times": {"this_property": ["HSE06 single point (20 atoms, 16 k-points, spin-polarised): 98 s on 16 vCPUs (Intel Xeon)."]}}